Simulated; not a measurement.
{"formula": "Sc2Ru5AlB2", "space_group": "P4/mbm", "property": "orbital make-up of the electronic states", "method": {"name": "r²SCAN, with Löwdin's projections of the states", "program": "our DFT code", "known_error": "In our tests on 61 crystals, our DFT code and VASP agreed within 0.05 eV on a centre and 1 point on a share nine times in ten, but another choice of orbitals often changes a share by 10 to 60% of itself, and typically moves a centre by 0.1 eV, or by 0.3 for an early metal's d and 0.7 for a metal's p."}, "notes": ["Our DFT code projects the states on free atoms' orbitals, made orthogonal by Löwdin's method, and our own script averages over energy, so counts and shares are approximate.", "A shell's centre is the mean energy of the middle 80% of its filled states, over all its element's atoms, and its marks are the means around their 10% and 90% points. Its count includes its share of the bonds, so a formally empty shell has one too.", "Energies are from the Fermi level, and states are counted down to −12 eV, or −17 for Sc 3d, Al 3p and B 2p. A shell may have gaps between its marks, so its centre is a mean and needn't be a level. Weight in a distant band can pull a mark far out, and the centre too.", "Densities of states are of both spins, and are converged to about 5%, except beside narrow peaks and in dips. Those at the Fermi level are averaged over about 0.1 eV, so beside a steep edge they take in its tail.", "The rest of the states lies in shells that aren't named, such as most elements' outer s, or in no orbital, as between the atoms. Most metals' empty p shells aren't projected on, so their neighbours' counts and shares take in part of that weight.", "The d shell of Sc is wide enough to take in part of the neighbours' states, so its weight in the filled states and at the Fermi level can be too high."], "structure": {"cell": {"a": 9.311, "c": 3.013}, "sites": [["Sc", "4g", 0.1751, 0.6751, 0], ["Ru", "2c", 0, 0.5, 0.5], ["Ru", "8j", 0.0702, 0.2149, 0.5], ["Al", "2a", 0, 0, 0], ["B", "4g", 0.3743, 0.8743, 0]], "relaxed_in": "r²SCAN", "starting_structure": "a calculated one from the Alexandria database"}, "values": {"filled_shells": {"Sc 3d": {"electrons_per_atom": 1.7, "centre_eV": -2.16, "lower_mark_eV": -5.1, "upper_mark_eV": -0.4}, "Ru 4d": {"electrons_per_atom": 7.4, "centre_eV": -2.35, "lower_mark_eV": -5.0, "upper_mark_eV": -0.5}, "Al 3p": {"electrons_per_atom": 2.2, "centre_eV": -3.04, "lower_mark_eV": -5.9, "upper_mark_eV": -0.7}, "B 2p": {"electrons_per_atom": 2.4, "centre_eV": -3.87, "lower_mark_eV": -5.6, "upper_mark_eV": -1.2}}, "states_at_the_fermi_level_per_eV_per_atom": 0.78, "mean_states_per_eV_per_atom_in_ranges_from_the_fermi_level": {"−1.5 to 0 eV": 1.12, "−0.3 to 0 eV": 0.78, "0 to 0.3 eV": 0.71, "0 to 1.5 eV": 0.33}, "shares_at_the_fermi_level_percent": {"Ru 4d": 73, "Sc 3d": 11, "B 2p": 5, "Al 3p": 3, "the rest": 7}, "states_at_the_fermi_level_per_eV_per_atom_of_its_element": {"Sc 3d": 0.45, "Ru 4d": 1.14, "Al 3p": 0.26, "B 2p": 0.19}}, "ground_state": {"method": "r²SCAN", "program": "our DFT code", "energy_above_hull_meV_per_atom": 0, "magnetic_order": "none"}, "notes_on_the_results": {"notes": ["Within 1.5 eV of the Fermi level the density of states, per eV and atom and averaged over about 0.1 eV, is highest (1.32) at −1.35 eV. It stays above half of that from −1.83 to +0.18 eV, which reaches beyond those 1.5 eV. Within 1.5 eV of the Fermi level it is lowest (0.057) at +1.40 eV."]}, "run_times": {"this_property": ["Our DFT code, r²SCAN single point with density of states (20 atoms, 192 k-points, 1,078-point k-mesh for the density of states): 20 s on 16 vCPUs (AMD EPYC)."]}}